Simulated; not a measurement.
{"formula": "YAu2Sn", "space_group": "Fm-3m", "property": "Mössbauer parameters", "of": {"nucleus": "197Au"}, "method": {"name": "r²SCAN", "program": "dft", "known_error": "In our tests on ten salts, and no alloy, its splittings missed the measured ones by 0.4 mm/s on average, and by as much where they were small."}, "notes": ["The parameters are for atoms at rest. They are calculated with harder PAW data than usual. Velocities are for the γ ray of 77.3 keV.", "The line was fitted to shifts from −1.47 to +2.45 mm/s, so one outside that range may be further off.", "The values leave out spin–orbit coupling."], "structure": {"cell": {"a": 6.999}, "sites": [["Y", "4a", 0, 0, 0], ["Au", "8c", 0.25, 0.25, 0.25], ["Sn", "4b", 0.5, 0.5, 0.5]], "relaxed_in": "r²SCAN", "starting_structure": "a calculated one from the Materials Project"}, "values": {"sites": {"Au": {"isomer_shift_mm_per_s": null, "quadrupole_splitting_mm_per_s": 0}}}, "ground_state": {"method": "r²SCAN", "program": "dft", "energy_above_hull_meV_per_atom": 55, "magnetic_order": "none"}, "notes_on_the_results": {"notes": ["At Au the isomer shift comes out as +4.95 mm/s.", "By Löwdin's projections, Au's d orbitals hold 9.65 electrons. These counts move charge from anions to cations, so they compare only between sites with like neighbours, and to about 0.03 electron.", "The isomer shift is against a source in Pt, from the density at the nucleus by a straight line that is fitted to the measured shifts of 12 sites. It misses those by nearly a fifth of their range, so the shift isn't given as a value."]}, "run_times": {"this_property": ["r²SCAN single point with electric field gradients, 2 runs (4 atoms, 800 eV cutoff): 20 s (17×17×17 k-mesh) and 53 s (23×23×23 k-mesh) on 4 vCPUs (AMD EPYC).", "r²SCAN single point (4 atoms, 14×14×14 k-mesh): 10 s on 4 vCPUs (AMD EPYC).", "Together these used 5.5 vCPU-minutes."]}}